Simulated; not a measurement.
{"formula": "Y3MgSc3S8", "space_group": "R-3m", "property": "optical response and colour of a metal", "method": {"name": "r²SCAN", "program": "dft", "known_error": "In our tests on 21 metals, its reflectance near 633 nm missed the measured one by 4 percentage points in the median, but by 19 to 28 in copper, TiN and AuAl₂, and in an earlier test by 38 in VN."}, "notes": ["The spectrum is that of independent particles, without local fields or spin–orbit coupling. The free electrons' damping isn't calculated, but taken as 0.1 eV. The transitions between bands are smeared by 0.1 eV, and their lifetimes, which would smooth peaks and dips, are left out.", "A reflectance is a flat surface's at normal incidence, and the colour is that of its mirror reflection in daylight. They and ε are means over polarisations. The film is free-standing and has that mean ε, and the sunlight is AM1.5G. The sphere is far smaller than the wavelength, and a value for a range is a mean over photon energy. The dip is the lowest clear local minimum from 390 to 750 nm, and its place is only rough.", "The lowest plasmon is taken as the first energy at which ε₁ rises through zero with an ε₂ under 2, or under 5 if that zero is sharp. The strongest peak of energy loss can lie far higher."], "values": {"unscreened_plasma_energy_of_free_electrons_eV": 4.39, "least_unscreened_plasma_energy_over_polarisations_eV": 4.27, "polarisation_of_plasmon_and_onset": "none, as they are those of the mean ε", "lowest_plasmon_eV": 2.12, "interband_onset_eV": null, "width_of_clear_window_above_plasmon_eV": 0.0, "reflectance_percent": {"450 nm": 8, "550 nm": 9, "633 nm": 34, "650 nm": 39}, "permittivity_at_633_nm": {"ε1": -0.9, "ε2": 1.8}, "dip_in_reflectance": {"wavelength_nm": 510, "reflectance_percent": 3}, "interband_ε2": {"0.5 eV": 6.6, "0.75 eV": 2.1, "1 eV": 1.4, "1.25 eV": 2.8, "1.5 eV": 3.7, "2 eV": 1.5, "3 eV": 0.4, "5 eV": 6.4}, "plasmonic_quality_−ε1/ε2_at_633_nm": 0.49, "colour_CIELAB": {"L*": 43, "a*": 34, "b*": 18, "C*": 39}, "sunlight_absorbed_by_an_opaque_piece_percent": 52, "daylight_through_a_10_nm_film_percent": 87, "width_of_hyperbolic_range_eV": 0.0, "absorption_of_a_small_sphere_in_water_um2_per_um3": {"400 to 700 nm": 17, "700 to 1350 nm": 29}, "mean_interband_ε2_from_800_to_2500_nm": 2.8}, "structure": {"cell": {"a": 7.533, "c": 18.668}, "sites": [["Y", "9d", 0.5, 0, 0.5], ["Mg", "3a", 0, 0, 0], ["Sc", "9e", 0.5, 0, 0], ["S", "6c", 0, 0, 0.2552], ["S", "18h", 0.1661, 0.8339, 0.0779]], "relaxed_in": "r²SCAN", "starting_structure": "a calculated one from the Alexandria database"}, "ground_state": {"method": "r²SCAN", "program": "dft", "energy_above_hull_meV_per_atom": 17, "magnetic_order": "none"}, "notes_on_the_results": {"notes": ["The free electrons' plasma energy is 4.39 eV (4.5 across c and 4.3 along c). With the transitions between bands, the lowest plasmon lies at 2.12 eV, where the mean ε₁ rises through zero and ε₂, with the free electrons' part, is 1.6. By axis, the lowest plasmons are: 2.09 eV across c and 2.17 eV along c.", "Up to 8 eV, the mean ε₂ of the transitions between bands has local peaks of 3.7 at 1.4 eV and 7.6 at 5.6 eV. It is already over 1 at 0.3 eV, the lowest energy that is looked at, so no onset is given. But it falls under 1 higher up. Counting only energies below 5 eV, it stays there longest from 2.30 eV, and that stretch ends at 3.71 eV. It is over 1 at the plasmon, so no clear window, in which it would stay under 1, opens there.", "At 633 nm, depending on the polarisation, it reflects 32% across c and 38% along c, a contrast of 6 points.", "Between 0.5 and 5 eV, a small sphere of it in water absorbs with its most prominent peak at 1.73 eV, where its cross-section for each volume is 68 μm² per μm³ and ε is −3.1 + 2.6i for the polarisation that absorbs most. The sphere's plasmon needs ε₁ near −3.5 and a small ε₂.", "From 2.10 eV to 2.16 eV, ε₁ is negative for one polarisation and positive for another. But to count as hyperbolic it has to be larger in size than ε₂ in both, and no such range is 0.05 eV wide. Within that stretch it comes nearest at 2.13 eV, where ε is 0.18 + 1.5i across c and −0.18 + 1.5i along c."]}, "run_times": {"this_property": ["r²SCAN single point with independent-particle optics (15 atoms, 6×6×6 k-mesh, 181 bands, k·p interpolation between the k-points): 1.9 min on 4 vCPUs (AMD EPYC)."]}}